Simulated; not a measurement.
{"formula": "Zr5Ge3", "space_group": "P6_3/mcm", "property": "Raman spectrum", "method": {"name": "harmonic modes at Γ, from force constants by perturbation theory in r²SCAN", "program": "The DFT code, with our own scripts for the modes and their symmetries", "known_error": "In our tests on 8 metals, half of 23 measured Raman lines were met within 2.1%, but three were 13 to 15% off."}, "notes": ["The lines' areas aren't calculated.", "The k-points can move a metal's low modes far: in our tests a denser mesh raised one by half in one metal, and made a large imaginary one real in another."], "caution": "Some of these results are doubtful; see the notes after them.", "structure": {"cell": {"a": 8.081, "c": 5.617}, "sites": [["Zr", "4d", "1/3", "2/3", 0], ["Zr", "6g", 0.2545, 0, 0.25], ["Ge", "6g", 0.6126, 0, 0.25]], "relaxed_in": "r²SCAN", "starting_structure": "a calculated one from the Materials Project"}, "values": {"lines_allowed_by_symmetry": 10, "strongest_line_cm-1": null, "strongest_line_percent_of_area": null, "strongest_line_efficiency_1e-9_per_cm_per_sr": null, "total_efficiency_1e-9_per_cm_per_sr": null, "lines": [{"frequency_cm-1": 93, "symmetry": "E1g", "kinetic_energy_and_motion": "Zr 53%, Ge 47%"}, {"frequency_cm-1": 118, "symmetry": "E2g", "kinetic_energy_and_motion": "Zr 85%, Ge 15%"}, {"frequency_cm-1": 128, "symmetry": "E2g", "kinetic_energy_and_motion": "Zr 61%, Ge 39%"}, {"frequency_cm-1": 137, "symmetry": "A1g", "kinetic_energy_and_motion": "Zr 69%, Ge 31%"}, {"frequency_cm-1": 147, "symmetry": "E1g", "kinetic_energy_and_motion": "Zr 86%"}, {"frequency_cm-1": 178, "symmetry": "E2g", "kinetic_energy_and_motion": "Zr 73%, Ge 27%"}, {"frequency_cm-1": 210, "symmetry": "A1g", "kinetic_energy_and_motion": "Ge 69%, Zr 31%; stretches Zr–Ge"}, {"frequency_cm-1": 215, "symmetry": "E1g", "kinetic_energy_and_motion": "Zr 61%, Ge 39%; stretches Zr–Ge"}, {"frequency_cm-1": 225, "symmetry": "E2g", "kinetic_energy_and_motion": "Ge 72%, Zr 28%; stretches Zr–Ge"}, {"frequency_cm-1": 249, "symmetry": "E2g", "kinetic_energy_and_motion": "Zr 53%, Ge 47%; stretches Zr–Ge"}], "optical_modes_by_where_symmetry_allows_them": {"Raman": "2A1g + 3E1g + 5E2g", "infrared": "2A2u + 4E1u", "neither Raman nor infrared": "3A2g + B1g + 3B1u + 2B2g + 2B2u + 3E2u"}}, "ground_state": {"method": "r²SCAN", "program": "dft", "energy_above_hull_meV_per_atom": 0, "magnetic_order": "none"}, "notes_on_the_results": {"notes": ["In r²SCAN the crystal has no gap, so any laser would be in resonance.", "A separate calculation of its harmonic spectrum, by frozen waves, found no imaginary mode at its own wavevectors."]}, "run_times": {"this_property": ["r²SCAN DFPT Γ-point phonons with their ground state (16 atoms, 324 k-points): 22 min on 16 vCPUs (Intel Xeon)."]}}